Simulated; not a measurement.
{"fragment": "CH2C(CH)CH2", "formula": "C4H5", "face": "β-Mo₂N(001)", "about": "Part of a network of reactions for the thermal atomic layer deposition of Mo2N on itself. The slab was cut from the crystal at rev-vdW-DF2's lattice (a = 4.244, c = 7.987 Å), and is 10.3 Å thick, with its lowest 67% of atoms held and Mo and N outermost. In rev-vdW-DF2 it had the lowest surface energy of 12 endings with the film's own formula, of 8 low-index faces that aren't polar, each in its smallest cell. In rev-vdW-DF2's tests of this slab with Cl, CO and an adatom, a finer k-mesh than the energies' moved an energy of adsorption by up to 0.03 eV (1.3%), a wider cell (where the site was the same) by 0.01 eV (0.4%), and more held layers by 0.01 eV (0.6%), where the percentages are of those energies' mean size. In rev-vdW-DF2 3.5% of the bulk crystal's phonon modes are imaginary, down to 125i cm⁻¹, so it may distort, though this slab didn't. By that functional's static energies this ending would take up more N wherever the film is stable, so a lone fragment here binds to a face that would probably be partly covered. Vibrations are taken on a rigid slab, so by the reduced mass the stretch of a bond to one of its N, other than H's, can be a quarter or more too low. The film is taken to be this form of the crystal, though it may grow in another, or be amorphous.", "method": "Plane-wave PAW DFT. rev-vdW-DF2 made the structures and vibrations, from starts that learned potentials proposed, and r²SCAN+rVV10, optB88-vdW and RPBE are single points on those structures. optB88-vdW is close kin to rev-vdW-DF2, so their agreement shows little, and RPBE has no dispersion, so it binds large fragments too weakly. A star marks what is adsorbed. Each fragment is alone in its cell on a clean face, where a film that grows is crowded and rough. Energies are electronic, with no zero-point energy unless they say so. The slab is Mo72N36, with its lowest 72 atoms held, in a cell of 1.08 nm² by 25 Å, with a dipole correction. Its k-mesh is 2×2 shifted for structures and 3×3 shifted for energies, which are extrapolated from a Gaussian smearing of 0.2 eV. Each energy had a search for lower electronic states. rev-vdW-DF2's also tested for a magnet, and the other methods have spin only where it found one. Free molecules and solids were relaxed in rev-vdW-DF2 too, in cells and meshes of their own, and each method has one cutoff for them and the slab. Atoms count as bonded within 1.22 times the sum of their covalent radii plus 0.1 Å, and hollows of different stacking aren't told apart. Wavenumbers are with the slab held still, so by the reduced mass the stretch of a bond to one of its atoms is too low, by up to about half where that atom is much the lighter.", "search": "The learned potential PET-MAD relaxed 112 starts, which were made by docking it at random sites. It then tried 64 changes to the lowest. Another learned potential relaxed 144 more starts. DFT relaxed 2 of the proposed structures.", "known_errors": ["Against 9 binding energies of H, O and small molecules on Ru, Rh and Ir, derived from measurements, the mean absolute error was 0.33 eV (29% of the mean size) in rev-vdW-DF2, 0.49 (43%) in r²SCAN+rVV10, 0.33 (29%) in optB88-vdW and 0.29 (25%) in RPBE. In rev-vdW-DF2, all of them were too strong. RPBE's error is mostly that of NH₃ and two alkanes, which it binds too weakly or not at all. In rev-vdW-DF2, 7 differences between them of over 0.2 eV (0.61 on average) were 25% off, and 100% had the right sign. So rev-vdW-DF2 missed our pass mark (0.2 eV and 25%, with differences under 50% off and 85% right in sign). Trends between faces are barely tested. No measured case had a halogen, a precursor or a large ligand, or was on Mo or a compound.", "A random 75 early fragments were searched again, about three times as hard and from another seed. In rev-vdW-DF2 that found a state over 0.1 eV lower (3% of a mean formation energy) in 6 of them, by at most 0.8 eV. The larger ones among them had had about 50 to 65 starts on PET-MAD, where later ones have 112."], "first_starts_that_became_something_else_on_PET-MAD": {"cyclo[C(CH2)CH2CH]*": 4, "cyclo[C(CH)CH2CH2]*": 3, "CH2C(CH)CH* + H*": 1}, "formation_energy_eV": {"reaction": "4 CH4(g) → CH2C(CH)CH2* + 5.5 H2(g)", "rev-vdW-DF2": 2.3, "r²SCAN+rVV10": 2.62, "optB88-vdW": 2.33, "RPBE": 3.97, "range": "1.67 eV, 60% of their mean size (0.32 eV without RPBE)", "signs": "agree"}, "in_rev-vdW-DF2": {"bonded": "C to 3 Mo; H to 1 Mo; C to 2 Mo; C to 1 Mo (×2)", "bonds_to_the_slab_Å": {"C1–Mo(s)": [2.15, 2.22, 2.68], "H2–Mo(s)": [2.04], "C3–Mo(s)": [2.44, 2.65], "C4–Mo(s)": [2.21], "C7–Mo(s)": [2.25]}, "own_bonds_Å": {"C1–H2": 1.17, "C1–C3": 1.46, "C3–C4": 1.46, "C4–H5": 1.09, "C4–H6": 1.09, "C3–C7": 1.44, "C7–H8": 1.1, "C7–H9": 1.09}, "bader_charge_e": -1.14, "bader_charges_e": {"C1": -0.57, "H2": -0.04, "C3": -0.1, "C4": -0.24, "H5": -0.0, "H6": 0.03, "C7": -0.25, "H8": 0.03, "H9": 0.01}, "work_function_eV": {"clean": 4.15, "with_it": 4.14}, "d_band_centre_of_the_bonded_atoms_when_clean_eV": -0.3, "largest_move_of_a_slab_atom_Å": 0.17, "wavenumbers_cm-1": "161 184 237 300 347 392 483 557 592 666 686 720 838 866 923 981 1018 1156 1279 1285 1400 1409 2267 2994 3003 3065 3083", "structure_Å": "C1 0.00 0.00 1.13; H2 -0.69 -0.80 1.63; C3 1.31 0.01 1.76; C4 1.98 1.31 1.92; H5 2.94 1.27 2.44; H6 1.32 2.09 2.30; C7 1.94 -1.25 2.08; H8 1.28 -2.06 2.39; H9 2.89 -1.20 2.63; Mo(s) -0.96 -1.39 -0.31; Mo(s) 1.92 -1.35 -0.16; Mo(s) -0.89 1.43 -0.21; Mo(s) 2.02 1.55 -0.28"}, "doubts": ["Some of these results are doubtful; see the notes after them."], "notes_on_the_results": {"doubts": ["It had the program's warning on its electronic state: density in vacuum."]}, "run_times": ["a search for a fragment's poses with the learned potential PET-MAD (117 atoms): 854 s on 16 vCPUs (Intel Xeon).", "relaxations with a learned potential, and not DFT (117 atoms): 26 s on one shared H100.", "rev-vdW-DF2 relaxation of a slab, 3 runs (108 to 117 atoms): 56 to 145 s each on 16 vCPUs (AMD EPYC).", "rev-vdW-DF2 single point on a slab, with a search for lower electronic states, 3 runs (108 to 117 atoms): 35 to 799 s each on 16 vCPUs (AMD EPYC, Intel Xeon).", "r²SCAN+rVV10 single point on a slab, with a search for lower electronic states, 2 runs (108 to 117 atoms): 332 to 417 s each on 16 vCPUs (Intel Xeon).", "optB88-vdW single point on a slab, with a search for lower electronic states, 2 runs (108 to 117 atoms): 70 to 247 s each on 16 vCPUs (AMD EPYC, Intel Xeon).", "RPBE single point on a slab, with a search for lower electronic states, 2 runs (108 to 117 atoms): 61 to 180 s each on 16 vCPUs (AMD EPYC, Intel Xeon).", "rev-vdW-DF2 force constants of an adsorbate by finite differences in the DFT code, 2 runs (117 atoms): 723 to 767 s each on 16 vCPUs (AMD EPYC)."]}